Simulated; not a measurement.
{"title": "HF adding across the Si–N back bond (to *NH) of (*N)₂(*NH)SiF, on β-Si₃N₄(0001) with 6.0 NH₂ and 6.0 NH per nm² (strained by -4%)", "sort": "addition across a back bond", "process": "chemical etching, by neutral molecules or atoms in a vacuum, with no ions, light or solvent", "equation": "(*N)₂(*NH)SiF + HF(g) → (*N)₂SiF₂···*NH₂", "notation": "A star marks an atom that is bound to the rest of the solid, a dot a dangling bond, and (g) one molecule or atom in the gas.", "surface": "β-Si₃N₄(0001) with 6.0 NH₂ and 6.0 NH per nm². The slab was compressed by 4% along both directions of its plane, and its held atoms kept their heights. On the reacting Si atom, F took the place of NH₂.", "molecules": ["HF, hydrogen fluoride"], "series": [{"series": "A molecule breaks one of a surface atom's bonds (the proton's relay: none; the surface: β-Si₃N₄(0001) with 6.0 NH₂ and 6.0 NH per nm²; the site: 1; the bond: to *NH (a back bond); the atom's end groups: F; the atom's bonds to the solid: 3; the strain, in %: -4)", "what_changes": "the etchant", "here": "HF"}, {"series": "A molecule breaks one of a surface atom's bonds (the etchant: HF; the surface: β-Si₃N₄(0001) with 6.0 NH₂ and 6.0 NH per nm²; the site: 1; the bond: to *NH (a back bond); the atom's end groups: F; the atom's bonds to the solid: 3; the strain, in %: -4)", "what_changes": "the proton's relay", "here": "none"}, {"series": "A molecule breaks one of a surface atom's bonds (the etchant: HF; the proton's relay: none; the surface: β-Si₃N₄(0001) with 6.0 NH₂ and 6.0 NH per nm²; the site: 1; the bond: to *NH (a back bond); the atom's end groups: F; the atom's bonds to the solid: 3)", "what_changes": "the strain, in %", "here": "-4"}], "method": {"slab": "The slab was cut from the bulk crystal, with five atomic planes. Its lowest layers are held at the bulk's places, and their cut bonds are capped with H. Its top was annealed with the learned potential PET-MAD-S 1.6, and r²SCAN+rVV10 then chose among several forms. For this record DFT relaxed all but the 60 held atoms of the slab's 157 (Si₄₅N₆₈H₄₃F), in a periodic cell of 12.63 by 12.63 Å at 120° (1.38 nm²) that is 25 Å high. The cell's sides and the held atoms' places were set beforehand, with our DFT code, another plane-wave PAW code.", "dft": "Plane-wave PAW DFT in VASP 6.6.1, with a cutoff of 500 eV, the Γ point alone, Gaussian smearing of 0.01 eV and a dipole correction. Each gas is one molecule in a box, at the same cutoff. The PAW datasets are VASP's F_GW_new, H_GW, N_GW_new and Si, whose projectors are applied in real space on slabs. Structures were converged on r²SCAN+rVV10's own forces, to 0.03 eV/Å unless a doubt says otherwise, by our optimiser, in which a learned potential only chooses the next point. Each energy is then a single point from a fresh start, with its total moment held at a whole number. Where a closed shell on a slab had orbitals that polarise easily, or a narrow gap, a start with opposed moments was tried too, and a triplet if that won, if the gap was narrow or, in r²SCAN+rVV10, if one atom had filled and empty levels close together. A molecule with a small gap was tried at other total moments. Other methods began from r²SCAN+rVV10's moments, and on a slab kept an open shell's total. The lowest state is given, and that search can miss a lower one. The values in HSE06-D3(BJ), rev-vdW-DF2 and RPBE are such single points on r²SCAN+rVV10's structures, and not those methods' own minima or saddles. RPBE has no dispersion term, so can put a state that dispersion binds, as it does a large adsorbed molecule, far too high. The values on a finer k-mesh are single points on the same structures. Short launches in RPBE start each run, seed its spins, and print the charges of r²SCAN+rVV10's orbitals, which they then hold still. Their energies and forces, of which VASP can warn, aren't used. HSE06's exact exchange is on VASP's coarser grid (PRECFOCK = Fast), which by an estimate puts about 1% of such cases off by 0.02 to 0.05 eV, or over 10% of a small value.", "search": "Paths were searched with the potential PET-MAD (PET-MAD-S 1.6, learned from r²SCAN without spin), with D3(BJ) added. From 1 choice of reacting atoms it relaxed 151 poses with the bonds half made, tried to climb from 1 of them to saddles, and drove the bonds from 16 other starts, and found 13 paths, repeats included. 3 of the lowest paths were then tried in DFT. Each saddle has a negative curvature in DFT, and was followed down on both sides. A lower path, or another reaction altogether, may exist. Any barrier between the gas and the path's start wasn't searched for in DFT. Beside those counts, a second search from 22 new starts, with another learned potential, offered DFT one further path. The lowest product was also sought by a second search, from new starts. Adsorbed forms were then sought again, by 113 relaxations on PET-MAD, this time also keeping those in which a proton passes to a base. Some began on the nearby NH₂ groups, which was only tried for hydrogen halides. DFT relaxed 3 of the new forms, which gave the adsorbed complex. ", "clusters": "A value “on a cluster” is the slab's in HSE06-D3(BJ), plus the named method's less HSE06-D3(BJ)'s on H9F2N3Si2, which is cut from each structure around the reacting atoms, with H on its 7 cut bonds. A gas is its own cluster. Those runs are PySCF's, all-electron and scalar-relativistic (X2C), with density fitting and no counterpoise correction. The functionals are in x2c-TZVPPall with added diffuse functions, and the VV10 and rVV10 terms are evaluated on densities that were converged without them. CCSD(T) is on restricted Hartree–Fock orbitals in x2c-TZVPPall, with a frozen core, and without the empty natural orbitals that MP2 and HSE06 hardly fill. MP2 adds those orbitals and the step to x2c-QZVPPall with diffuse functions, without extrapolating. Whatever the cluster leaves out, such as most of a molecule's binding by dispersion, stays the hybrid's. As a test of the cut, the change from r²SCAN+rVV10 to HSE06-D3(BJ) in the barrier differs by 0.02 eV between cluster and slab, or 2% of that value. In six steps of deposition, ωB97M-V's values on a cluster lay a mean 0.07 eV (6%) from its values on the whole slab in our DFT code, mostly binding more, and 0.19 eV (25%) for one adsorption.", "zero_point_terms": "They are harmonic, from the vibrations of 9 atoms at and around the reacting bonds, with all the others held. DFT's are from central differences of 0.03 Å, which soften the turning of an X–H, so that a free H₂'s or HF's reads up to about 200i cm⁻¹. "}, "known_errors": ["Where 17 saddles from the same search were set against experiments, mostly for small molecules on silicon and metals, r²SCAN+rVV10's energy from the gas was off by 0.38 eV on average (70% of their mean size), and too low in 16. Against seven measured activation energies of eliminations from silanes, halodisilanes and germanes in the gas, r²SCAN+rVV10 with zero-point terms was off by 0.18 eV on average (8%), and missed our mark on the changes between like reactions (0.28 eV off, or about 100% of their mean size). On those molecules ωB97M-V (7%) and CCSD(T) (5%) met our marks. The highest step of one atom's removal didn't predict the measured activation energies of eight whole etches of Si and SiO₂, and missed our mark. Three of those, all by halogens or their atoms, had a stage for which no path to a stable product was found, and the other five were off by 0.8 eV on average (about 80%). These checks, and any counts of repeated searches, are from calculations in our DFT code, another code. The quickest 26 of 28 steps that were searched afresh in both codes had the same sort of outcome, though in one a search found only a part of the path. Their r²SCAN+rVV10 barriers and other energies differed by a mean 0.018 eV (under 2%), and by at most 0.05 eV but for two reaction energies (0.13 and 0.28 eV), whose searches probably found different products. The other 2 weren't compared.", "In a random 44 steps with a whole barrier, a harder search from another seed moved that by a mean 0.04 eV (3%), and lowered no highest saddle by over 0.05 eV, but in two it found only a barrier 0.3 or 0.5 eV (5 or 48%) higher. Of eight with a partial or stray path, it lowered one by 1.05 eV (75% of those barriers' mean). Of 11 with no barrier, it gave a saddle in one. ", "Energies are electronic ones, extrapolated to no smearing, with no zero-point, thermal or entropy terms and no spin–orbit coupling. They hold for this slab and coverage, and the slab's size wasn't varied for this case.", "A lower adsorbed form may still lie nearby. "], "doubts": ["The crystal's own narrow channels run straight through the slab, to its held back.", "Some of these results are doubtful; see the notes after them."], "reacting_bonds": {"mechanism_searched": "The reacting Si atom gains F, and its N gains H. The learned potential found no product in which those two stay apart, so they may keep a dative bond (···).", "site_and_mechanism": "directly", "bonds_to_form": ["Si85–F158", "N99–H159"], "bonds_to_break": ["F158–H159"], "bonds_free_to_break_or_stay": ["Si85–N99"]}, "outcome": "One saddle was found on the path. ", "values": [{"quantity": "barrier", "definition": "The energy of the saddle less that of the adsorbed complex. The path itself starts 0.90 eV above the latter, and no barrier between those two was calculated.", "eV": {"r²SCAN+rVV10": 1.55, "CCSD(T) on a cluster": 1.78, "HSE06-D3(BJ)": 1.68, "rev-vdW-DF2": 1.53, "RPBE": 1.76, "ωB97M-V on a cluster": 1.67, "r²SCAN+rVV10 on a finer k-mesh": 1.55}, "agreement": "The slab's 3 methods with dispersion span 0.15 eV, or 10% of r²SCAN+rVV10's value.", "zero_point_term_to_add_eV": {"r²SCAN+rVV10": 0.06}}, {"quantity": "saddle's energy from the gas", "definition": "The energy of the saddle less that of the reactants apart. It's negative where the saddle lies below the gas's level.", "eV": {"r²SCAN+rVV10": 0.67, "CCSD(T) on a cluster": 0.96, "HSE06-D3(BJ)": 0.85, "rev-vdW-DF2": 0.7, "RPBE": 1.23, "ωB97M-V on a cluster": 0.82, "r²SCAN+rVV10 on a finer k-mesh": 0.67}, "agreement": "The slab's 3 methods with dispersion agree on the sign, and span 0.18 eV, or 27% of r²SCAN+rVV10's value. RPBE, without dispersion, has the same sign as r²SCAN+rVV10.", "zero_point_term_to_add_eV": {"r²SCAN+rVV10": 0.12}}, {"quantity": "reverse barrier", "definition": "The energy of the saddle less that of the path's end.", "eV": {"r²SCAN+rVV10": 0.41, "CCSD(T) on a cluster": 0.47, "HSE06-D3(BJ)": 0.4, "rev-vdW-DF2": 0.35, "RPBE": 0.28, "ωB97M-V on a cluster": 0.4, "r²SCAN+rVV10 on a finer k-mesh": 0.41}, "agreement": "The slab's 3 methods with dispersion span 0.06 eV, or 15% of r²SCAN+rVV10's value.", "zero_point_term_to_add_eV": {"r²SCAN+rVV10": -0.04}}, {"quantity": "adsorption energy", "definition": "The energy of the adsorbed complex less that of the reactants apart. It's negative where the gas binds, before it reacts. Only places near the reacting sites were searched.", "eV": {"r²SCAN+rVV10": -0.88, "CCSD(T) on a cluster": -0.83, "HSE06-D3(BJ)": -0.83, "rev-vdW-DF2": -0.83, "RPBE": -0.53, "ωB97M-V on a cluster": -0.85, "r²SCAN+rVV10 on a finer k-mesh": -0.88}, "agreement": "The slab's 3 methods with dispersion agree on the sign, and span 0.05 eV, or 6% of r²SCAN+rVV10's value. RPBE, without dispersion, has the same sign as r²SCAN+rVV10.", "zero_point_term_to_add_eV": {"r²SCAN+rVV10": 0.06}}, {"quantity": "reaction energy", "definition": "The energy of the path's end less that of the reactants apart. It's negative where the step releases energy. The product is the minimum in which this path ends, and may not be the lowest.", "eV": {"r²SCAN+rVV10": 0.26, "CCSD(T) on a cluster": 0.48, "HSE06-D3(BJ)": 0.46, "rev-vdW-DF2": 0.35, "RPBE": 0.95, "ωB97M-V on a cluster": 0.42, "r²SCAN+rVV10 on a finer k-mesh": 0.26}, "agreement": "The slab's 3 methods with dispersion agree on the sign, and span 0.20 eV, or 77% of r²SCAN+rVV10's value. RPBE, without dispersion, has the same sign as r²SCAN+rVV10.", "zero_point_term_to_add_eV": {"r²SCAN+rVV10": 0.15}}, {"quantity": "reaction energy to the lowest product found", "definition": "The same equation's energy, to the lowest product found, which DFT reached by another path. No path to that product is given. This case's series take this value. Its route or site: directly. In it Si85 is bonded to F157, F158, N94, N79 and N99; N99 is bonded to H159, H132, Si72 and Si85; F158 is bonded to Si85; H159 is bonded to N99.", "eV": {"r²SCAN+rVV10": 0.22, "HSE06-D3(BJ)": 0.38, "rev-vdW-DF2": 0.3, "RPBE": 0.86, "r²SCAN+rVV10 on a finer k-mesh": 0.21}, "agreement": "The slab's 3 methods with dispersion agree on the sign, and span 0.16 eV, or 73% of r²SCAN+rVV10's value. RPBE, without dispersion, has the same sign as r²SCAN+rVV10."}], "rate_constants": {"about": "log₁₀ of rates in s⁻¹ over one saddle at one site, by harmonic transition-state theory. Each takes its method's energies, and r²SCAN+rVV10's quantum vibrations of the atoms that the zero-point terms cover, with those under 50 cm⁻¹ raised to that. The spread is that of the methods with dispersion. It isn't the whole error, since tunnelling, other paths, anharmonic motion and the other atoms' entropy are left out. None is given where a barrier is too low for the theory, or from a molecule that the method binds by under 3kT. They haven't been checked against measurements, and aren't rates of growth or etching.", "tables": [{"of": "From the gas over the saddle. It's for a free site and an ideal gas at 1 Torr, and holds while adsorbed molecules mostly desorb again. None is given where they would mostly fill the site.", "rates": [{"celsius": 250, "log10_per_second": {"r²SCAN+rVV10": -5.1, "CCSD(T) on a cluster": -7.9, "HSE06-D3(BJ)": -6.9, "rev-vdW-DF2": -5.4, "RPBE": -10.5, "ωB97M-V on a cluster": -6.6}, "spread_in_decades": 2.8}, {"celsius": 600, "log10_per_second": {"r²SCAN+rVV10": -2.2, "CCSD(T) on a cluster": -3.8, "HSE06-D3(BJ)": -3.2, "rev-vdW-DF2": -2.3, "RPBE": -5.4, "ωB97M-V on a cluster": -3.1}, "spread_in_decades": 1.6}]}, {"of": "From the adsorbed complex over the saddle. The molecule can desorb instead, so this doesn't rank gases by how readily they react.", "rates": [{"celsius": 25, "log10_per_second": {"r²SCAN+rVV10": -15.0, "CCSD(T) on a cluster": -18.9, "HSE06-D3(BJ)": -17.2, "rev-vdW-DF2": -14.7, "RPBE": -18.6, "ωB97M-V on a cluster": -17.0}, "spread_in_decades": 4.2}, {"celsius": 250, "log10_per_second": {"r²SCAN+rVV10": -3.2, "CCSD(T) on a cluster": -5.4, "HSE06-D3(BJ)": -4.5, "rev-vdW-DF2": -3.0, "RPBE": -5.2, "ωB97M-V on a cluster": -4.4}, "spread_in_decades": 2.4}, {"celsius": 600, "log10_per_second": {"r²SCAN+rVV10": 3.0, "CCSD(T) on a cluster": 1.7, "HSE06-D3(BJ)": 2.3, "rev-vdW-DF2": 3.1, "RPBE": 1.8, "ωB97M-V on a cluster": 2.4}, "spread_in_decades": 1.4}]}, {"of": "Backwards from the path's end over the saddle.", "rates": [{"celsius": 25, "log10_per_second": {"r²SCAN+rVV10": 6.3, "CCSD(T) on a cluster": 5.2, "HSE06-D3(BJ)": 6.6, "rev-vdW-DF2": 7.4, "RPBE": 8.5, "ωB97M-V on a cluster": 6.5}, "spread_in_decades": 2.2}, {"celsius": 250, "log10_per_second": {"r²SCAN+rVV10": 9.2, "CCSD(T) on a cluster": 8.6, "HSE06-D3(BJ)": 9.3, "rev-vdW-DF2": 9.8, "RPBE": 10.4, "ωB97M-V on a cluster": 9.3}, "spread_in_decades": 1.2}, {"celsius": 600, "log10_per_second": {"r²SCAN+rVV10": 10.7, "CCSD(T) on a cluster": 10.3, "HSE06-D3(BJ)": 10.8, "rev-vdW-DF2": 11.1, "RPBE": 11.4, "ωB97M-V on a cluster": 10.8}, "spread_in_decades": 0.8}]}]}, "states": {"about": "All of these are r²SCAN+rVV10's, unless a key names another method. An atom's number is its place in the cell, and a bonded neighbour is any atom within about 1.3 times the sum of the covalent radii, which at a saddle can be a mere contact. Energies count from the surface before the step, with any arriving gas far away. An imaginary wavenumber is from DFT's curvature along a direction that the optimiser's model gave, so its size is roughly a lower limit. Stiff vibrations are the harmonic ones above 1300 cm⁻¹, of the atoms around the reacting bonds alone. A slab's gap and edges are those of the whole thin slab at its k-points, surface states and underside included, so they aren't the material's own. Where a molecule has no bound empty level, its LUMO is a state of its box. The dipole is the whole cell's, and is positive where its positive end is on top. Bader's charges are from VASP's smooth valence density, in basins that critic2 found, and in tests lay up to 0.23 e from those of our DFT code (about 6% of Si's, and 10% of H's). ", "in_order": [{"state": "the surface before the step", "is": "a minimum", "lengths_Å": {"Si85–N99": 1.68}, "stiff_vibrations_per_cm": [3401], "bonded_neighbours_Å": {"Si85": "F157 1.61, N99 1.68, N94 1.69, N79 1.70", "N99": "H132 1.02, Si85 1.68, Si72 1.71"}, "bader_charges_e": {"Si85": 3.16, "N99": -2.02}, "gap_eV": {"r²SCAN+rVV10": 3.71, "HSE06-D3(BJ)": 4.19}, "band_edges_from_the_vacuum_eV": {"r²SCAN+rVV10": {"highest_filled": -4.3, "lowest_empty": -0.59}, "HSE06-D3(BJ)": {"highest_filled": -4.89, "lowest_empty": -0.7}}, "dipole_e_Å": 0.55, "angles_deg": {"Si85–N99–Si72": 123}}, {"state": "the arriving gas", "is": "a molecule of HF", "lengths_Å": {"F158–H159": 0.92}, "stiff_vibrations_per_cm": [4055], "bonded_neighbours_Å": {"F158": "H159 0.92", "H159": "F158 0.92"}, "bader_charges_e": {"F158": -0.77, "H159": 0.77}, "homo_lumo_gap_eV": {"r²SCAN+rVV10": 9.72, "HSE06-D3(BJ)": 10.73}}, {"state": "the adsorbed complex", "is": "a minimum off the path, the lowest that was found with the gas whole, which may lie at another site", "energy_eV": -0.88, "lengths_Å": {"F158–H159": 1.04, "H159–N141": 1.44, "H159–Si90": 2.53}, "stiff_vibrations_per_cm": [1983, 3378], "bonded_neighbours_Å": {"Si90": "N96 1.68, N102 1.68, N84 1.72, N141 1.77", "N141": "H142 1.01, H147 1.02, Si90 1.77", "F158": "H159 1.04", "H159": "F158 1.04"}, "bader_charges_e": {"Si90": 3.11, "N141": -1.62, "F158": -0.81, "H159": 0.68, "sum over the atoms from the gas": -0.13}, "gap_eV": {"r²SCAN+rVV10": 4.04, "HSE06-D3(BJ)": 4.57}, "dipole_e_Å": 0.09}, {"state": "the path's start", "is": "a minimum", "energy_eV": 0.02, "lengths_Å": {"Si85–F158": 3.16, "N99–H159": 1.57, "F158–H159": 1.0, "Si85–N99": 1.73}}, {"state": "the saddle", "is": "a saddle", "energy_eV": 0.67, "lengths_Å": {"Si85–F158": 2.3, "N99–H159": 1.03, "F158–H159": 1.76, "Si85–N99": 1.78}, "angles_deg": {"H159–F158–Si85": 66, "N99–Si85–F158": 69, "F158–H159–N99": 111, "Si85–N99–H159": 104}, "imaginary_wavenumber_per_cm": 209, "stiff_vibrations_per_cm": [1562, 3228, 3334], "bonded_neighbours_Å": {"Si85": "F157 1.60, F158 2.30, N94 1.66, N79 1.76, N99 1.78", "N99": "H132 1.03, H159 1.03, Si85 1.78, Si72 1.79", "F158": "Si85 2.30", "H159": "N99 1.03"}, "bader_charges_e": {"Si85": 3.16, "N99": -1.82, "F158": -0.84, "H159": 0.55, "sum over the atoms from the gas": -0.29}, "gap_eV": {"r²SCAN+rVV10": 4.06, "HSE06-D3(BJ)": 4.6}, "dipole_e_Å": 0.08}, {"state": "the path's end", "is": "a minimum", "energy_eV": 0.26, "lengths_Å": {"Si85–F158": 1.72, "N99–H159": 1.03, "F158–H159": 2.23, "Si85–N99": 1.87}, "stiff_vibrations_per_cm": [1546, 3257, 3459], "bonded_neighbours_Å": {"Si85": "F157 1.65, F158 1.72, N94 1.70, N79 1.81, N99 1.87", "N99": "H132 1.02, H159 1.03, Si72 1.76, Si85 1.87", "F158": "Si85 1.72", "H159": "N99 1.03"}, "bader_charges_e": {"Si85": 3.19, "N99": -1.75, "F158": -0.86, "H159": 0.5, "sum over the atoms from the gas": -0.36}, "gap_eV": {"r²SCAN+rVV10": 3.76, "HSE06-D3(BJ)": 4.28}, "dipole_e_Å": 0.44}]}, "structures": {"about": "Positions in Å of the reacting groups and the atoms that hold them, with the vacuum along +z. The minima and saddles are r²SCAN+rVV10's. The slab is periodic in its plane, so two bonded atoms may be printed a cell apart.", "the path's start": "Si72 -1.08 2.29 11.65; N79 1.96 1.36 11.56; Si85 1.60 2.10 13.05; N94 2.06 3.68 13.28; N99 -0.12 2.03 13.12; H132 -0.25 1.02 13.29; F157 2.12 1.29 14.33; F158 -0.20 2.58 15.60; H159 -0.26 2.51 14.61", "the saddle": "Si72 -1.11 2.30 11.54; N79 1.92 1.37 11.63; Si85 1.64 2.07 13.22; N94 2.10 3.66 13.27; N99 -0.13 2.00 13.01; H132 -0.26 0.99 13.19; F157 2.49 1.18 14.23; F158 0.56 2.22 15.24; H159 -0.50 2.47 13.85", "the path's end": "Si72 -1.12 2.33 11.52; N79 1.87 1.36 11.68; Si85 1.65 1.97 13.37; N94 2.15 3.59 13.35; N99 -0.17 2.19 12.99; H132 -0.41 1.26 13.33; F157 2.91 1.15 14.06; F158 0.93 1.68 14.91; H159 -0.55 2.84 13.70"}, "notes_on_the_results": {"doubts": ["The path's start lies 0.90 eV above the adsorbed complex. No path up to it was converged, so a higher saddle may lie there."]}, "run_times": ["search for the lowest product with the learned potential PET-MAD and D3(BJ), 2 runs (159 atoms): 446 to 618 s each on 16 vCPUs (AMD EPYC).", "search for the step's paths with the learned potential PET-MAD and D3(BJ) (159 atoms): 4,233 s on 16 vCPUs (AMD EPYC).", "starts for a second search with the learned potential PET-MAD and D3(BJ) (159 atoms): 524 s on 8 vCPUs (AMD EPYC).", "searches for saddles and their ends with a learned potential, and not DFT (159 atoms): 86 s on one shared H100.", "single points on a second search's paths with the learned potential PET-MAD and D3(BJ) (159 atoms): 74 s on 4 vCPUs (AMD EPYC).", "first guesses at the step's saddles with the learned potential PET-MAD and D3(BJ) (159 atoms): 612 s on 16 vCPUs (AMD EPYC).", "relaxations with a learned potential, and not DFT (159 atoms): 29 s on one shared H100.", "checks of the proposed structures with the learned potential PET-MAD and D3(BJ) (159 atoms): 36 s on 8 vCPUs (AMD EPYC).", "search for adsorbed complexes with the learned potential PET-MAD and D3(BJ), 2 runs (159 atoms): 834 to 1,147 s each on 16 vCPUs (Intel Xeon).", "single points of a molecule or a capped cluster in HSE06-D3(BJ), ωB97M-V, r²SCAN+rVV10, in a triple-zeta basis, in PySCF, 5 runs (2 to 16 atoms): 10 to 76 s each on 8 vCPUs (AMD EPYC, Intel Xeon).", "CCSD(T) of a molecule or a capped cluster in a triple-zeta basis, with MP2 in a quadruple-zeta one, in PySCF, 2 runs (2 to 14 atoms): 10 to 93 s each on 8 vCPUs (AMD EPYC).", "CCSD(T) of a molecule or a capped cluster in a triple-zeta basis, with MP2 in a quadruple-zeta one, in PySCF, 3 runs (16 atoms): 194 to 311 s each on 16 vCPUs (Intel Xeon)."]}